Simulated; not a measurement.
{"material": "amorphous SiO₂/largely crystalline HfO₂ with an oxide layer of 75% La and 25% Li", "family": "dipole layers between amorphous silica and largely crystalline hafnia", "design": {"dopant": "La", "codopant": "Li", "share": 25}, "added_cations_1e14_per_cm2": {"La": 5.44, "Li": 1.81}, "method": "Learned potentials made this structure. NEP89 quenched the two films, and PET-MAD relaxed them, and then, with every mass set to 25 u, melted the middle of the stack at 5000 K, held it at 3200 K for 4.5 ps, cooled it to 1400 K in 9 ps and then to 100 K, and relaxed it. r²SCAN at 500 eV (PAW, Γ point, dipole correction) then relaxed it for up to 12 steps, towards 0.12 eV/Å. Atoms tagged 0 stayed where the potentials put them, and those tagged 2 moved as one body. The undoped stacks' and crystalline oxides' values were calculated beforehand in the DFT code, with the same PAW files. A threshold shift is the vacuum step of a blank, which is the same stack with a layer of HfO₂, less this stack's.", "check_against_measurements": "This method missed its check: for six elements, differences between mean shifts were 0.32 V off, where 0.25 was allowed and predicting no change gives 0.44. That supports a large change's direction, and not its size. The other quantities are unchecked. No measured shift was compared for Li.", "limits": "There is no silicon channel, gate metal or fixed charge, and the layer was put at the interface by hand. The potentials have no explicit long-range electrostatics. PET-MAD's energies favour large dipoles more than r²SCAN's do, so it probably exaggerates differences between layers. The slab's free faces can set its gap. The melt's height is fixed by an assumed volume for each oxide, which the added thickness mostly repeats.", "note": "This is one small glass. Its step scatters from glass to glass by 0.6 to 1.2 V, depending on the layer, so only the mean of many is a prediction. A state's shares are as the DFT code divides it among the atoms, and another division would give other shares.", "zero_of_the_shifts": "The blank only adds HfO₂ to HfO₂, which should shift nothing, yet its vacuum step lies 0.26 ± 0.05 V from that of the stack with no layer, for an unknown cause. So the zero of these shifts is unsure by about that much, and those from the blank were mostly more negative than the measured ones.", "threshold_shift_of_all_cells_V": {"mean": -0.738, "standard_error": 0.068, "cells": 127, "mean_from_the_stack_with_no_layer": -0.471}, "r2SCAN": {"vacuum_step_hafnia_less_silica_eV": -1.171, "slab_gap_eV": 4.335, "highest_filled_state_shares": {"Si": 0.0, "O": 0.93, "Hf": 0.04, "La": 0.03, "Li": 0.0}, "lowest_empty_state_shares": {"Si": 0.0, "O": 0.4, "Hf": 0.6, "La": 0.0, "Li": 0.0}, "threshold_shift_V": -0.522, "largest_force_left_eV_per_angstrom": 0.092, "dopants": {"La": {"effective_coordination_number": 4.97, "oxygen_bond_angstrom": 2.407, "share_of_its_oxygens_on_Si": 0.58, "share_of_its_oxygens_on_Hf": 0.5}, "Li": {"effective_coordination_number": 2.98, "oxygen_bond_angstrom": 1.976, "share_of_its_oxygens_on_Si": 0.86, "share_of_its_oxygens_on_Hf": 0.0}}, "Si_O_Si_bridges": 41, "oxygens_on_one_Si": 14, "O_O_bonds": 0}, "structure_from_the_learned_potentials": {"cell_angstrom": [10.5, 10.5, 29.0], "elements": "Si O O O O O Si O O O O O Si Si O Si O O O Si O O O Si O Si Si Si O O Si Si O Si Si Si O O O Si Si O Si O O Si O O O O O Si O Si O O O O Si O Si O Si O O O O O O O O O O O O O O O Hf Hf O O O O O Hf Hf Hf Hf O O O O O O O Hf O Hf Hf O Hf O Hf Hf O O O O O Hf O O O O O O Hf O O O Hf O O Hf Hf O Hf O O Hf O Hf Hf O Hf O O O O O O Hf Hf La O La O O O O O La Li Li O O La La O La O", "tags": "110111110011111110000100100001110110001000001000001010101010001011100111111222121221212111212211212222212221112112122112121111122212212211122211111111111111111111", "positions_angstrom": [[0.378, 3.738, 10.603], [2.219, 6.572, 13.068], [5.498, 1.942, 7.831], [6.723, 8.326, 11.985], [6.368, 1.279, 14.118], [3.089, 6.318, 10.617], [2.064, 6.131, 9.385], [2.26, 3.086, 14.184], [8.62, 5.064, 6.732], [3.021, 6.167, 8.038], [2.748, 0.461, 14.502], [7.243, 5.755, 11.69], [6.247, 9.471, 10.904], [7.929, 1.536, 14.477], [4.838, 6.668, 12.677], [8.231, 6.757, 15.309], [9.422, 7.222, 11.439], [2.45, 4.68, 5.829], [6.457, 4.384, 8.061], [3.416, 8.642, 6.293], [3.221, 0.674, 7.472], [8.288, 5.92, 9.258], [1.993, 8.897, 7.089], [6.089, 3.212, 7.009], [8.199, 8.228, 16.068], [8.752, 9.887, 7.354], [2.376, 6.126, 6.523], [6.188, 8.374, 7.844], [5.011, 3.895, 6.006], [3.719, 1.388, 9.872], [3.404, 5.984, 12.185], [3.465, 0.558, 11.267], [9.232, 0.253, 6.054], [8.672, 5.919, 10.854], [2.746, 3.147, 12.65], [0.744, 7.982, 7.615], [3.233, 3.182, 7.824], [9.786, 8.64, 7.526], [1.054, 7.419, 9.138], [7.53, 5.58, 7.848], [8.826, 3.444, 6.633], [0.48, 1.343, 7.672], [0.002, 1.269, 6.112], [3.533, 9.895, 5.262], [1.201, 4.737, 9.573], [3.462, 3.5, 6.225], [7.404, 2.807, 6.162], [4.726, 8.61, 7.226], [8.807, 0.345, 8.673], [3.287, 2.171, 5.318], [6.982, 6.83, 14.152], [3.953, 1.818, 8.373], [8.952, 6.994, 18.215], [2.821, 0.724, 5.865], [3.709, 4.409, 12.384], [9.991, 2.781, 5.705], [3.635, 1.837, 12.293], [9.069, 2.975, 8.175], [6.47, 6.848, 12.6], [6.768, 6.92, 7.426], [9.789, 1.638, 8.732], [0.836, 6.633, 6.685], [2.113, 1.786, 15.173], [7.237, 9.408, 7.18], [4.829, 10.126, 11.45], [10.418, 2.2, 10.12], [1.39, 3.355, 11.793], [3.229, 7.18, 5.612], [1.272, 0.677, 5.351], [9.587, 4.569, 11.11], [8.095, 1.622, 16.139], [6.111, 8.722, 9.448], [0.99, 5.527, 19.294], [9.015, 5.2, 20.074], [9.022, 1.776, 19.887], [10.113, 5.28, 23.688], [2.056, 5.286, 23.728], [7.624, 3.538, 21.92], [2.542, 1.817, 18.42], [0.908, 0.031, 23.308], [8.546, 2.943, 13.976], [10.15, 3.53, 21.731], [2.057, 8.78, 23.728], [4.488, 8.735, 15.262], [4.858, 5.292, 23.669], [10.402, 0.063, 19.573], [3.488, 8.785, 22.193], [10.44, 3.574, 19.519], [2.704, 5.082, 18.143], [3.765, 8.82, 20.062], [4.859, 1.792, 23.671], [8.982, 8.825, 20.065], [10.15, 7.032, 21.732], [4.899, 7.037, 21.711], [0.976, 8.61, 19.383], [3.789, 1.695, 20.067], [8.741, 5.288, 22.216], [1.686, 8.648, 16.28], [8.74, 1.788, 22.215], [0.908, 7.033, 23.31], [7.626, 7.04, 21.92], [6.149, 0.04, 23.303], [4.858, 8.789, 23.667], [2.47, 8.936, 18.036], [0.91, 3.532, 23.31], [2.37, 0.032, 21.91], [4.898, 3.535, 21.715], [6.314, 8.756, 19.771], [3.583, 7.136, 18.096], [3.747, 5.34, 20.031], [6.15, 3.539, 23.303], [9.153, 3.629, 17.943], [6.274, 5.318, 19.794], [7.298, 5.29, 23.732], [3.852, 10.482, 18.019], [2.372, 3.535, 21.913], [10.113, 8.788, 23.687], [7.719, 8.706, 18.268], [6.518, 10.475, 17.842], [2.06, 1.781, 23.727], [6.648, 3.475, 18.049], [6.15, 7.04, 23.3], [6.329, 1.677, 19.75], [3.142, 5.365, 16.272], [5.014, 7.068, 19.604], [7.697, 5.264, 18.327], [1.271, 0.206, 18.023], [3.49, 1.785, 22.196], [7.301, 1.791, 23.738], [7.622, 0.041, 21.921], [5.294, 3.486, 19.655], [7.298, 8.791, 23.733], [3.488, 5.287, 22.195], [5.17, 10.465, 19.6], [2.37, 7.035, 21.908], [8.74, 8.791, 22.214], [6.319, 7.039, 17.923], [1.354, 3.475, 17.973], [1.022, 1.839, 19.889], [4.897, 0.038, 21.714], [10.118, 1.782, 23.684], [10.148, 0.028, 21.728], [10.249, 7.035, 19.697], [7.761, 1.728, 18.197], [2.541, 8.825, 13.73], [8.819, 0.273, 13.92], [10.183, 9.904, 15.757], [7.36, 0.093, 11.108], [3.918, 3.485, 18.262], [9.079, 10.362, 18.023], [2.192, 10.175, 11.578], [0.228, 8.844, 13.647], [4.906, 6.628, 15.91], [6.227, 1.252, 12.258], [0.127, 6.84, 13.221], [3.114, 1.943, 16.426], [0.547, 1.702, 15.541], [4.952, 0.38, 15.774], [9.474, 9.574, 11.967], [7.7, 5.499, 16.247], [9.784, 3.837, 15.539], [9.596, 6.193, 14.682]]}, "structure_after_r2SCAN": {"cell_angstrom": [10.5, 10.5, 29.0], "elements": "Si O O O O O Si O O O O O Si Si O Si O O O Si O O O Si O Si Si Si O O Si Si O Si Si Si O O O Si Si O Si O O Si O O O O O Si O Si O O O O Si O Si O Si O O O O O O O O O O O O O O O Hf Hf O O O O O Hf Hf Hf Hf O O O O O O O Hf O Hf Hf O Hf O Hf Hf O O O O O Hf O O O O O O Hf O O O Hf O O Hf Hf O Hf O O Hf O Hf Hf O Hf O O O O O O Hf Hf La O La O O O O O La Li Li O O La La O La O", "tags": "110111110011111110000100100001110110001000001000001010101010001011100111111222121221212111212211212222212221112112122112121111122212212211122211111111111111111111", "positions_angstrom": [[0.368, 3.724, 10.579], [2.193, 6.375, 13.039], [5.498, 1.942, 7.831], [6.664, 8.255, 11.971], [6.344, 1.15, 14.011], [3.089, 6.243, 10.593], [2.05, 6.106, 9.369], [2.226, 2.959, 14.127], [8.62, 5.064, 6.732], [3.021, 6.167, 8.038], [2.699, 0.301, 14.355], [7.203, 5.692, 11.605], [6.233, 9.412, 10.896], [7.908, 1.365, 14.376], [4.808, 6.564, 12.634], [8.207, 6.57, 15.215], [9.395, 7.168, 11.416], [2.45, 4.68, 5.829], [6.457, 4.384, 8.061], [3.416, 8.642, 6.293], [3.221, 0.674, 7.472], [8.311, 5.906, 9.233], [1.993, 8.897, 7.089], [6.089, 3.212, 7.009], [8.185, 8.031, 15.976], [8.752, 9.887, 7.354], [2.376, 6.126, 6.523], [6.188, 8.374, 7.844], [5.011, 3.895, 6.006], [3.73, 1.364, 9.859], [3.395, 5.849, 12.144], [3.439, 0.477, 11.21], [9.232, 0.253, 6.054], [8.655, 5.872, 10.827], [2.736, 3.054, 12.605], [0.744, 7.982, 7.615], [3.233, 3.182, 7.824], [9.786, 8.64, 7.526], [1.056, 7.409, 9.136], [7.53, 5.58, 7.848], [8.826, 3.444, 6.633], [0.48, 1.343, 7.672], [0.002, 1.269, 6.112], [3.533, 9.895, 5.262], [1.166, 4.724, 9.535], [3.462, 3.5, 6.225], [7.404, 2.807, 6.162], [4.726, 8.61, 7.226], [8.807, 0.345, 8.673], [3.287, 2.171, 5.318], [6.96, 6.684, 14.076], [3.953, 1.818, 8.373], [8.931, 6.749, 18.077], [2.821, 0.724, 5.865], [3.742, 4.282, 12.328], [9.991, 2.781, 5.705], [3.597, 1.733, 12.256], [9.069, 2.975, 8.175], [6.437, 6.762, 12.54], [6.768, 6.92, 7.426], [9.789, 1.638, 8.732], [0.836, 6.633, 6.685], [2.091, 1.615, 15.06], [7.237, 9.408, 7.18], [4.809, 10.063, 11.408], [10.417, 2.185, 10.113], [1.395, 3.335, 11.75], [3.229, 7.18, 5.612], [1.272, 0.677, 5.351], [9.567, 4.525, 11.094], [8.077, 1.434, 16.023], [6.108, 8.674, 9.441], [0.963, 5.294, 19.135], [9.001, 4.961, 19.935], [9.017, 1.541, 19.743], [10.112, 5.033, 23.542], [2.055, 5.039, 23.581], [7.623, 3.291, 21.773], [2.521, 1.578, 18.292], [0.907, -0.217, 23.161], [8.56, 2.742, 13.838], [10.149, 3.282, 21.584], [2.056, 8.532, 23.581], [4.47, 8.542, 15.148], [4.856, 5.045, 23.522], [10.389, -0.18, 19.43], [3.487, 8.537, 22.046], [10.423, 3.337, 19.374], [2.681, 4.841, 18.01], [3.75, 8.583, 19.914], [4.858, 1.544, 23.524], [8.972, 8.581, 19.921], [10.149, 6.785, 21.585], [4.898, 6.789, 21.564], [0.956, 8.36, 19.212], [3.78, 1.445, 19.929], [8.74, 5.04, 22.069], [1.685, 8.427, 16.127], [8.739, 1.54, 22.068], [0.907, 6.785, 23.163], [7.625, 6.792, 21.773], [6.148, -0.207, 23.156], [4.856, 8.542, 23.52], [2.461, 8.699, 17.882], [0.908, 3.284, 23.163], [2.369, -0.215, 21.763], [4.897, 3.288, 21.568], [6.3, 8.52, 19.63], [3.562, 6.898, 17.951], [3.734, 5.103, 19.888], [6.149, 3.292, 23.156], [9.13, 3.406, 17.811], [6.258, 5.087, 19.658], [7.296, 5.042, 23.586], [3.831, 10.25, 17.88], [2.371, 3.288, 21.766], [10.112, 8.541, 23.54], [7.701, 8.474, 18.13], [6.495, 10.247, 17.695], [2.058, 1.534, 23.58], [6.625, 3.244, 17.914], [6.149, 6.792, 23.153], [6.32, 1.438, 19.612], [3.125, 5.11, 16.143], [4.996, 6.833, 19.457], [7.676, 5.031, 18.199], [1.249, -0.036, 17.884], [3.488, 1.537, 22.049], [7.299, 1.544, 23.591], [7.621, -0.206, 21.774], [5.281, 3.251, 19.514], [7.296, 8.544, 23.586], [3.487, 5.04, 22.048], [5.156, 10.229, 19.456], [2.368, 6.788, 21.761], [8.739, 8.543, 22.067], [6.292, 6.802, 17.786], [1.334, 3.236, 17.84], [1.01, 1.599, 19.753], [4.896, -0.21, 21.567], [10.116, 1.534, 23.537], [10.147, -0.219, 21.582], [10.23, 6.795, 19.552], [7.744, 1.502, 18.072], [2.548, 8.664, 13.602], [8.781, 0.082, 13.846], [10.184, 9.723, 15.665], [7.352, 0.026, 11.076], [3.895, 3.245, 18.142], [9.058, 10.13, 17.894], [2.163, 10.081, 11.445], [0.245, 8.709, 13.547], [4.865, 6.411, 15.774], [6.187, 1.204, 12.166], [0.109, 6.745, 13.165], [3.103, 1.726, 16.307], [0.529, 1.525, 15.433], [4.951, 0.182, 15.652], [9.496, 9.508, 11.89], [7.673, 5.292, 16.117], [9.764, 3.675, 15.411], [9.578, 6.026, 14.586]]}, "run_times": ["melt and quench of 2 cells with the learned potential PET-MAD, 64 runs (162 atoms): 2,010 to 5,324 s each on 4 vCPUs (AMD EPYC, Intel Xeon).", "r²SCAN relaxation, 127 runs (162 atoms): 122 to 1,111 s each on 16 vCPUs (AMD EPYC, Intel Xeon).", "HSE06 single point, 4 runs (162 atoms): 418 to 564 s each on 16 vCPUs (AMD EPYC)."]}